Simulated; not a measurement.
{"formula": "Nb6Mo5Pd", "space_group": "Immm", "property": "electric field gradients and quadrupole couplings", "method": {"name": "r²SCAN", "program": "our DFT code", "known_error": "In our tests on 74 crystals, 83 quadrupole couplings of various elements lay typically 10% from the measured ones, and within 25% four times in five, though small ones can be far off."}, "notes": ["The gradients are for atoms at rest. Vzz is the tensor's principal value of largest size. A coupling is the size of eQVzz/h, for the isotope's tabulated quadrupole moment Q (Stone, IAEA, INDC(NDS)-0833, 2021). A site's number counts its element's sites in the structure's order.", "The gradient at Pd is what is left of large parts that cancel. In our repeats of gradients over 0.3 × 10²¹ V/m² that passed our other checks, our DFT code's and VASP's sizes differed by over a quarter at 3 of 36 sites of Pd and 12 of 55 of Pt."], "caution": "Some of these results are doubtful; see the notes after them.", "values": {"sites": {"Nb1": {"Vzz_1e21_V_per_m2": 1.63, "asymmetry": 0.4, "Vzz_axis": "along a", "isotope": "93Nb", "quadrupole_coupling_size_MHz": 12.6, "highest_NQR_line_MHz": 2.08}, "Nb2": {"Vzz_1e21_V_per_m2": -1.42, "asymmetry": 0.99, "isotope": "93Nb", "quadrupole_coupling_size_MHz": 11.0, "highest_NQR_line_MHz": 1.68}, "Mo1": {"Vzz_1e21_V_per_m2": 11.3, "asymmetry": 0.15, "isotope": "95Mo", "quadrupole_coupling_size_MHz": 6.01, "highest_NQR_line_MHz": 1.79}, "Mo2": {"Vzz_1e21_V_per_m2": null}, "Mo3": {"Vzz_1e21_V_per_m2": -5.81, "asymmetry": 0.15, "isotope": "95Mo", "quadrupole_coupling_size_MHz": 3.09, "highest_NQR_line_MHz": 0.922}, "Pd": {"Vzz_1e21_V_per_m2": 1.62, "asymmetry": 0.06, "isotope": "105Pd", "quadrupole_coupling_size_MHz": 25.9, "highest_NQR_line_MHz": 7.76}}}, "structure": {"cell": {"a": 4.554, "b": 6.437, "c": 13.632}, "sites": [["Nb", "4g", 0, 0.2411, 0], ["Nb", "8l", 0, 0.2539, 0.3307], ["Mo", "2b", 0, 0.5, 0.5], ["Mo", "4i", 0, 0, 0.1672], ["Mo", "4j", 0.5, 0, 0.3368], ["Pd", "2c", 0.5, 0.5, 0]], "relaxed_in": "r²SCAN", "starting_structure": "a calculated one from the Alexandria database"}, "ground_state": {"method": "r²SCAN", "program": "our DFT code", "energy_above_hull_meV_per_atom": 22, "magnetic_order": "none"}, "notes_on_the_results": {"notes": ["In 10²¹ V/m², Vzz comes out as +0.72 (asymmetry 0.56) at Mo2. That isn't given as a value, since it changes much with the k-points.", "By Löwdin's projections, Nb1's d orbitals hold 4.21 electrons, and dxy + dx²−y² − (dxz + dyz)/2 − dz² is +0.10, with z along the axis of Vzz; Nb2's d orbitals hold 4.23 electrons, and dxy + dx²−y² − (dxz + dyz)/2 − dz² is −0.05, with z along the axis of Vzz. These counts move charge from anions to cations, so they compare only between sites with like neighbours, and to about 0.03 electron. A positive imbalance makes Vzz more positive, but uneven p orbitals, which aren't counted, often outweigh it.", "At Mo1, Mo3 and Pd, a coarser mesh of k-points may change the gradient by up to a quarter, or by 0.04 × 10²¹ V/m² where it is small.", "Where the asymmetry is near 1, Vzz's sign and axis say little."]}, "run_times": {"this_property": ["Our DFT code, r²SCAN single point with electric field gradients, 2 runs (12 atoms): 12 s (480 k-points) and 17 s (960 k-points) on 16 vCPUs (AMD EPYC).", "Our DFT code, r²SCAN single point (12 atoms, 480 k-points): 14 s on 16 vCPUs (AMD EPYC).", "Together these used 11 vCPU-minutes."]}}